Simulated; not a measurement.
{"formula": "Tl3Er2YSe6", "space_group": "C2/m", "property": "electric field gradients and quadrupole couplings", "method": {"name": "r²SCAN+rVV10", "program": "our DFT code", "known_error": "In our tests on 74 crystals, 83 quadrupole couplings of various elements lay typically 10% from the measured ones, and within 25% four times in five, though small ones can be far off."}, "notes": ["The gradients are for atoms at rest. Vzz is the tensor's principal value of largest size. A site's number counts its element's sites in the structure's order.", "Spin–orbit coupling is left out, which can move the gradients at and beside Tl. In our tests it moved some heavy elements' by next to nothing, and Bi's in Bi₂Se₃ by over half.", "We haven't compared a gradient at Tl1 and Tl2 with measurement, so the known error doesn't cover it.", "The remaining notes are on the crystal's structure and ground state.", "Er is calculated as trivalent, with its 4f electrons held in the core, so their moment and levels are left out. Its PAW file is pslibrary's, regenerated with an added f projector that was set by agreement with VASP.", "The gap in r²SCAN+rVV10 is typically 20 to 30% too narrow, by our tests.", "With spin–orbit coupling a gap in r²SCAN+rVV10 is usually too narrow, so it needn't be nearer the real one than the gap without.", "The ground state's values with spin–orbit coupling are our DFT code's without it, plus the changes that VASP finds in r²SCAN, since our DFT code can't add it with our PAW files that hold 4f electrons in the core."], "caution": "The crystal's structure or ground state is in some doubt; see the notes after the results.", "structure": {"cell": {"a": 7.115, "b": 12.325, "c": 8.054, "beta": 107.13}, "sites": [["Tl", "2a", 0, 0, 0], ["Tl", "4g", 0, 0.3342, 0], ["Er", "4h", 0, 0.1668, 0.5], ["Y", "2d", 0, 0.5, 0.5], ["Se", "4i", 0.2318, 0, 0.704], ["Se", "8j", 0.2365, 0.3318, 0.7048]], "relaxed_in": "r²SCAN+rVV10", "starting_structure": "a calculated one from the Alexandria database"}, "values": {"sites": {"Tl1": {"Vzz_1e21_V_per_m2": -6.55, "asymmetry": 0.08}, "Tl2": {"Vzz_1e21_V_per_m2": -6.51, "asymmetry": 0.05}, "Er": {"Vzz_1e21_V_per_m2": null}, "Y": {"Vzz_1e21_V_per_m2": 0.94, "asymmetry": 0.21}, "Se1": {"Vzz_1e21_V_per_m2": 2.55, "asymmetry": 0.04, "Vzz_axis": "at 57° to its shortest bond (to Er)"}, "Se2": {"Vzz_1e21_V_per_m2": 2.63, "asymmetry": 0.07, "Vzz_axis": "at 57° to its shortest bond (to Er)"}}}, "ground_state": {"method": "r²SCAN+rVV10", "program": "our DFT code", "energy_above_hull_meV_per_atom": 0, "magnetic_order_without_4f_moments": "none"}, "notes_on_the_results": {"notes": ["In 10²¹ V/m², Vzz comes out as +1.19 (asymmetry 0.07) at Er. That isn't given as a value, since the 4f electrons are frozen as a round shell, which leaves out their own gradient.", "By Löwdin's projections, Se1's p orbital along the axis of Vzz holds 1.54 electrons, and the two across it 1.58 each on average; Se2's p orbital along the axis of Vzz holds 1.54 electrons, and the two across it 1.58 each on average. These counts move charge from anions to cations, so they compare only between sites with like neighbours, and to about 0.03 electron. In our tests an imbalance of under 0.2 electron followed the gradient poorly.", "The remaining notes are on the crystal's structure and ground state.", "The ground state's band edges weren't searched for again with spin–orbit coupling, so its gap with that may be too wide."]}, "run_times": {"this_property": ["Our DFT code, r²SCAN+rVV10 single point with electric field gradients (12 atoms, 108 k-points): 12 s on 16 vCPUs (Intel Xeon).", "Our DFT code, r²SCAN+rVV10 single point (12 atoms, 108 k-points): 18 s on 16 vCPUs (Intel Xeon).", "Together these used 8.0 vCPU-minutes."]}}